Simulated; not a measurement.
{"formula": "MnRhIrPt", "space_group": "Pmmm", "property": "Mössbauer parameters", "of": {"nucleus": "193Ir"}, "method": {"name": "r²SCAN", "program": "dft", "known_error": "These runs use the DFT code's usual PAW data, as the ground state did."}, "notes": ["The hyperfine field rests on the calculated magnetic order, leaves out its orbital and dipolar parts, which can be as large, and isn't given as a value. It has hardly been tested at this nucleus, and may be several times off.", "Spin–orbit coupling is left out, which can move the gradients at and beside Ir and Pt. In our tests it moved some heavy elements' by next to nothing, and Bi's in Bi₂Se₃ by over half.", "The gradients are those of the magnetic state, whose order, uneven filling of the orbitals or slight distortion can give a site a gradient or an asymmetry that the structure's symmetry forbids.", "Where the asymmetry is near 1, the signs and Vzz's axis say little.", "The line was fitted to shifts from −2.26 to +0.26 mm/s, so one outside that range may be further off.", "The remaining notes are on the crystal's structure and ground state.", "r²SCAN can give a metal moments that are too large, or that the real one lacks, and can choose the wrong order."], "structure": {"cell": {"a": 3.826, "b": 3.826, "c": 3.873}, "sites": [["Mn", "1a", 0, 0, 0], ["Rh", "1d", 0.5, 0, 0.5], ["Ir", "1f", 0.5, 0.5, 0], ["Pt", "1g", 0, 0.5, 0.5]], "relaxed_in": "r²SCAN", "starting_structure": "a calculated one from the Alexandria database"}, "values": {"sites": {"Ir": {"isomer_shift_mm_per_s": 0.28, "quadrupole_splitting_mm_per_s": -0.94, "Vzz_1e21_V_per_m2": -5.47, "asymmetry": 0.85, "Vzz_axis": "along c", "contact_hyperfine_field_T": null}}}, "ground_state": {"method": "r²SCAN", "program": "dft", "energy_above_hull_meV_per_atom": 78, "magnetic_order": "antiferromagnetic"}, "notes_on_the_results": {"notes": ["The parameters are for atoms at rest. Velocities are for the γ ray of 73 keV. The splitting has the sign of eQVzz, for the ground level's tabulated quadrupole moment Q of +751 mb (Stone, IAEA, INDC(NDS)-0833, 2021).", "At Ir the calculation gives a contact hyperfine field of size 56.0 T.", "By Löwdin's projections in the DFT code, Ir's d orbitals hold 8.02 electrons, and dxy + dx²−y² − (dxz + dyz)/2 − dz² is +0.10, with z along the axis of Vzz. These counts move charge from anions to cations, so they compare only between sites with like neighbours, and to about 0.03 electron. A positive imbalance makes Vzz more positive, but uneven p orbitals, which aren't counted, often outweigh it.", "The isomer shift is against Ir metal, from the density at the nucleus by a straight line that is fitted to the measured shifts of 7 sites. So few sites make the known error itself unsure, and five of them are complex ions, which we calculated in salts of our own choice."]}, "run_times": {"this_property": ["r²SCAN single point with electric field gradients (8 atoms, 3,564 k-points, spin-polarised): 46 s on 16 vCPUs (Intel Xeon).", "r²SCAN single point with electric field gradients on a coarser k-mesh as a check (8 atoms, 1,584 k-points, spin-polarised): 42 s on 16 vCPUs (Intel Xeon).", "r²SCAN single point (8 atoms, 800 k-points, spin-polarised): 36 s on 16 vCPUs (AMD EPYC).", "Together these used 33 vCPU-minutes."]}}